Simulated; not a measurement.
{"material": "amorphous C₈₆B₈H₆ at 3.199 g/cm³", "nominal_atomic_percent": {"B": 8.0, "C": 86.0, "H": 6.0}, "how_its_cells_were_made": "Learned potentials (NEPs) cooled 6 melts of about 102 atoms (starting temperature 4000 K) at 8.8 to 140 K/ps, at the stated density. Of several coolings of each, the amorphous one of lowest energy was annealed by the learned potential PET-MAD. The amorphous ones were 6 from NEP89. VASP, in r²SCAN+rVV10 without spin, then relaxed each glass's atoms at 0 K. Springs hindered gas molecules from forming while it was hot. The density is an input. So fast a quench leaves far more dangling bonds than a real film has, and the composition may really crystallise or unmix.", "cell": "Number 6 of 6. One cell's values scatter about the glass's.", "atoms_in_the_cell": {"B": 8, "C": 89, "H": 6}, "structure": {"method": "A learned potential's quench, last relaxed in r²SCAN+rVV10 by our DFT code.", "cubic_cell_side_angstrom": 8.448, "positions_angstrom": {"B": [[4.71, 2.75, 1.31], [5.94, 1.41, 7.03], [3.7, 7.48, 7.73], [0.53, 0.6, 1.14], [7.0, 6.68, 3.33], [4.34, 4.69, 8.42], [3.37, 2.81, 5.13], [0.16, 8.35, 4.4]], "C": [[0.26, 5.58, 7.49], [6.21, 3.05, 3.1], [3.98, 8.0, 6.17], [1.36, 4.09, 2.06], [2.64, 0.14, 4.27], [1.04, 1.97, 3.36], [0.26, 6.05, 2.91], [3.39, 1.95, 7.5], [4.75, 6.5, 0.08], [5.07, 0.02, 3.52], [1.87, 6.42, 1.02], [2.9, 4.3, 0.12], [4.14, 5.54, 5.38], [1.78, 0.18, 2.12], [0.49, 4.08, 4.38], [7.87, 6.48, 6.62], [1.2, 2.92, 8.35], [0.12, 6.19, 5.35], [3.02, 3.45, 3.79], [0.71, 4.78, 3.18], [2.69, 0.38, 5.72], [5.99, 0.39, 2.4], [6.48, 5.96, 6.65], [7.46, 2.18, 4.98], [2.13, 2.93, 2.7], [3.16, 6.65, 3.02], [3.4, 0.62, 8.21], [6.67, 4.57, 6.03], [2.43, 4.61, 7.13], [5.64, 3.92, 5.18], [2.62, 6.98, 4.46], [4.62, 7.07, 3.64], [2.65, 2.8, 0.2], [6.36, 2.95, 4.4], [5.46, 0.99, 1.17], [0.36, 6.43, 1.4], [0.49, 1.6, 8.27], [2.64, 1.82, 6.1], [8.32, 5.31, 0.51], [7.3, 2.16, 6.47], [4.07, 4.33, 3.24], [4.61, 5.77, 1.31], [8.25, 6.86, 4.12], [5.86, 0.33, 4.78], [0.41, 3.83, 0.85], [7.69, 7.83, 7.0], [2.32, 7.32, 2.04], [3.76, 0.75, 3.46], [8.24, 4.77, 5.39], [4.12, 0.64, 0.96], [0.33, 0.16, 6.51], [6.79, 5.23, 0.57], [2.21, 6.89, 8.06], [7.26, 0.77, 4.47], [7.65, 1.7, 0.44], [6.19, 6.37, 8.15], [3.5, 5.38, 2.29], [5.22, 3.77, 2.4], [7.09, 7.85, 2.32], [5.27, 0.36, 6.0], [1.4, 0.55, 3.59], [6.46, 0.83, 0.07], [3.66, 4.61, 6.25], [0.22, 1.54, 6.8], [3.95, 6.92, 5.08], [0.53, 2.64, 4.63], [0.1, 4.3, 6.79], [8.01, 7.72, 1.12], [5.78, 5.15, 1.86], [4.77, 2.54, 7.2], [1.44, 8.07, 6.01], [2.37, 5.01, 1.36], [3.2, 0.89, 2.06], [8.24, 1.7, 2.46], [3.07, 2.36, 1.6], [1.3, 3.54, 6.96], [4.97, 4.94, 4.33], [1.54, 6.63, 5.66], [4.51, 3.37, 5.98], [5.68, 5.97, 3.46], [6.62, 3.82, 8.42], [7.5, 3.08, 0.91], [5.18, 3.43, 8.36], [7.3, 0.73, 3.01], [1.72, 5.92, 7.08], [7.08, 7.82, 8.36], [7.4, 2.93, 2.33], [7.25, 3.62, 7.03], [1.24, 2.36, 6.05]], "H": [[5.89, 6.58, 5.99], [6.85, 8.16, 6.41], [7.86, 3.8, 2.75], [3.97, 1.75, 3.84], [2.37, 0.55, 0.04], [1.53, 7.72, 7.98]]}}, "density": {"method": "It's an input.", "g_per_cm3": 3.2}, "pressure": {"method": "The static pressure at that density, in r²SCAN+rVV10 by our DFT code.", "known_error": "It was within 1.5 GPa of VASP's in 19 films. It depends on the quench, and isn't a prediction of a deposited film's stress.", "caution": "Some of these results are doubtful; see the notes after them.", "gpa": 24.8, "notes_on_the_results": {"caution": ["At this density the quenched network is strongly compressed, so the values below aren't those of a film that is free of stress."]}}, "thermal_conductivity": {"method": "Calculated by the harmonic theory of Allen and Feldman, in r²SCAN+rVV10 without spin, by our plane-wave PAW DFT code. That relaxed the cell's atoms again at its volume, to 0.003 eV/Å, and found its force constants by perturbation theory, at 500 eV and the k-point (¼, ¼, ¼). They were interpolated to 4×4×4 wavevectors. The long-ranged forces of the Born charges are left out in this cell, and the levels there are smeared by 0.05 eV. A mode's diffusivity sums its couplings to the others by the heat flux, and we gave that sum's delta function a Gaussian's standard deviation of 3.1 meV, which is four spacings of the lower half of the modes. The modes have Bose–Einstein statistics, and the structure is frozen at every temperature. Anharmonicity, the long free paths of sound waves, any electrons' heat and a film's interfaces are left out.", "known_error": "It failed its check, and can read far too low. For 17 films of silicon nitride, silicon and carbon at room temperature, it gave a median 0.7 of the measured value, and 0.4 to 1.0 for eight in ten. It told them apart no better than one constant does. Hydrogenated silicon came out at a third of the measured value, and a bulk diamond-like carbon at under a tenth. Three carbon films read 0.8 to 1.5 at room temperature, and 0.4 to 0.9 at 100 K.", "cautions": ["Some of these results are doubtful; see the notes after them."], "at_300_k_w_per_m_k": 2.21, "along_x_y_and_z_at_300_k_w_per_m_k": [2.22, 2.17, 2.24], "by_temperature_w_per_m_k": {"100 K": 0.42, "150 K": 0.858, "200 K": 1.34, "250 K": 1.8, "300 K": 2.21, "400 K": 2.84, "500 K": 3.26, "600 K": 3.55}, "notes_on_the_results": {"cautions": ["In this cell, halving or doubling the Gaussian changes the value at 300 K by 14%.", "In this cell, halving or doubling the Gaussian changes the value at 100 K by 46%.", "Its response to a field was very uneven, or off by over 10% by the program's estimate, so it was run again without the field."]}}, "run_times": ["r²SCAN+rVV10 relaxation, perturbation theory with a field and Allen–Feldman sums in our DFT code (103 atoms): 398 s on 16 vCPUs (AMD EPYC).", "r²SCAN+rVV10 relaxation, perturbation theory and Allen–Feldman sums in our DFT code (103 atoms): 250 s on 16 vCPUs (AMD EPYC)."]}